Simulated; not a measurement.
{"formula": "Ba4As2ICl", "space_group": "P2/m", "property": "spin–orbit splittings at the band edges", "method": {"name": "r²SCAN with spin–orbit coupling", "program": "dft", "known_error": "In our tests on 11 semiconductors with no atom heavier than tellurium, r²SCAN's split-off energies were typically 5% under the measured ones (in Carrier and Wei, arXiv:cond-mat/0403409), while its gaps are usually too narrow, and its spin splittings have had only one test against measurement (Sakano et al., arXiv:1205.3005)."}, "notes": ["The bands, and so the gap, were made self-consistent with spin–orbit coupling, with no atom moved.", "The crystal has an inversion, which with time reversal keeps every level twofold, so no band's spins are split.", "The remaining notes are on the crystal's structure and ground state.", "The gap in r²SCAN+rVV10 is typically 20 to 30% too narrow, by our tests."], "caution": "Some of these results are doubtful; see the notes after them.", "values": {"r²SCAN_gap_without_the_coupling_eV": 1.29, "r²SCAN_gap_with_the_coupling_eV": 1.27, "valence_top_at": "Γ", "conduction_bottom_at": "Γ", "valence_spin_splitting_meV": 0, "valence_spin_splitting_coefficient_α_eV_Å": 0, "conduction_spin_splitting_meV": 0, "conduction_spin_splitting_coefficient_α_eV_Å": 0}, "structure": {"cell": {"a": 8.273, "b": 4.774, "c": 8.348, "beta": 109.3}, "sites": [["Ba", "2m", 0.2675, 0, 0.7858], ["Ba", "2n", 0.2454, 0.5, 0.2189], ["As", "1a", 0, 0, 0], ["As", "1e", 0.5, 0.5, 0], ["I", "1f", 0, 0.5, 0.5], ["Cl", "1g", 0.5, 0, 0.5]], "relaxed_in": "r²SCAN+rVV10", "starting_structure": "a calculated one from the Alexandria database"}, "ground_state": {"method": "r²SCAN+rVV10", "program": "dft", "energy_above_hull_meV_per_atom": 20, "magnetic_order": "none"}, "notes_on_the_results": {"notes": ["Without the coupling, the valence edge at Γ has three levels within 202 meV. With it, the second pair of levels there lies 122 meV lower than the first, and the third 239 meV lower. The closest fit to one threefold level has a split-off energy of 116 meV. That doesn't count as a value, since without the coupling another level lies only 30 meV beyond them, and may be among those pairs.", "Without the coupling, the conduction edge isn't a threefold level that lies clear of the other bands, so it gets no split-off energy."]}, "run_times": {"this_property": ["r²SCAN single point, 2 runs (8 atoms): 10 s (32 k-points) and 21 s (120 k-points) on 4 vCPUs (Intel Xeon).", "r²SCAN single point with band energies (8 atoms, 32 k-points, bands at 88 k-points): 13 s on 16 vCPUs (Intel Xeon).", "r²SCAN single point with band energies (8 atoms, 32 k-points, bands at 25 k-points): 16 s on 4 vCPUs (Intel Xeon).", "r²SCAN+SOC single point with band energies (8 atoms, 32 k-points, with a search for the band edges over many further k-points): 14 s on 16 vCPUs (Intel Xeon).", "Together these used 10 vCPU-minutes."]}}